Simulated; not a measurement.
{"formula": "Ca3Fe3SbSi2O14", "space_group": "P321", "property": "surface energy and band edges", "of": {"face": "(0 1 -1 1)", "terminations": ["O, with CaO at 0.21 Å beneath it as cut", "O, with Fe at 0.25 Å beneath it as cut"]}, "method": {"name": "r²SCAN+U (U = 2.5 eV on Fe) on a slab", "program": "dft"}, "notes": ["The cut breaks 8.5 Ca–O (2.37 to 2.91 Å), 4.3 Fe–O (1.88 to 1.90 Å), 1.4 Sb–O (1.98 Å) and 1.4 Si–O (1.60 Å) bonds per nm², besides 2.8 Fe–O (2.72 Å) contacts, for the two new faces together.", "The slab's two sides differ, so its energy and stress are their means, and any pair of numbers is in the order of the terminations.", "With a U, the d or f electrons at a face may have several states, and no other was sought.", "The slab is bare and stoichiometric. A learned potential (PET-OMat) chose its cut.", "The values leave out spin–orbit coupling.", "The remaining notes are on the crystal's structure and ground state.", "In our tests on oxides, the gap in r²SCAN with a U missed measured ones by 0.5 eV on average, and was about as often too wide as too narrow.", "r²SCAN+U can choose the wrong magnetic order, or give one to a crystal that really has none."], "caution": "Some of these results are doubtful; see the notes after them.", "values": {"mean_surface_energy_J_per_m2": null, "ionisation_energy_eV": null, "electron_affinity_eV": null}, "structure": {"cell": {"a": 8.125, "c": 5.078}, "sites": [["Ca", "3e", 0.4268, 0, 0], ["Fe", "3f", 0.7499, 0, 0.5], ["Sb", "1a", 0, 0, 0], ["Si", "2d", "1/3", "2/3", 0.4467], ["O", "2d", "1/3", "2/3", 0.762], ["O", "6g", 0.0784, 0.2227, 0.7673], ["O", "6g", 0.1548, 0.6766, 0.3099]], "relaxed_in": "r²SCAN+U (U = 2.5 eV on Fe)", "starting_structure": "a calculated one from the Materials Cloud three-dimensional crystals database, as copied in the data set Massive Atomic Diversity", "slab": {"atoms": 115, "thickness_A": 20.6, "surface_cell": {"a": 8.13, "b": 9.58, "gamma": 115.1}}}, "ground_state": {"method": "r²SCAN+U", "program": "dft", "energy_above_hull_meV_per_atom": 42, "magnetic_order": "ferrimagnetic", "kind_of_order_is_decided_in_this_method": false}, "notes_on_the_results": {"notes": ["As cut, the slab has an electric field inside, from a polar cut or from charge that passes between its sides, and it wasn't relaxed. Another termination of this face needn't have one. Such a field tilts a slab's levels, and makes its energy depend on its thickness. So its figures are unreliable, and none is given as a value.", "The remaining notes are on the crystal's structure and ground state.", "The magnetic order is undecided, since most of the net moment is that of Fe spins, alone or in chains or layers, on which the other spins' couplings largely cancel, and no order was obtained that differs only in that these alternate.", "A non-collinear magnetic order, of which none was calculated, is likely to be lower."], "on_the_method": {"known_error": "None applies, since it gives no value."}}, "run_times": {"this_property": ["The learned potential PET-OMat, first guess at the structure, which DFT may not use (23 atoms): 22 s on 4 vCPUs (Intel Xeon).", "The learned potential PET-OMat, screening and relaxations of candidate slabs, 5 runs: from 2.1 min (at most 96 atoms, 1 face) to 7.8 min (at most 200 atoms, 3 faces) on 16 vCPUs, summing to 22 min.", "r²SCAN+U relaxation in a fixed cell, 7 runs (spin-polarised, cell with vacuum): from 79 s (69 atoms, 8 k-points, 9 steps) to 38 min (138 atoms, 16 k-points, 7 steps) on 16 vCPUs, summing to 2.0 h.", "r²SCAN+U relaxation in a fixed cell (69 atoms, 4 k-points, spin-polarised, cell with vacuum, 7 steps): 9 s on one H100 GPU.", "r²SCAN+U single point, 4 runs (spin-polarised): from 86 s (23 atoms, 108 k-points) to 3.5 min (46 atoms, 12 k-points, cell with vacuum) on 4 vCPUs, summing to 9.0 min.", "r²SCAN+U single point, 20 runs (spin-polarised): from 21 s (23 atoms, 54 k-points) to 50 min (115 atoms, 42 k-points, cell with vacuum) on 16 vCPUs, summing to 3.9 h.", "r²SCAN+U single point, 2 runs (138 atoms, 36 k-points, spin-polarised, cell with vacuum): 39 to 40 min each on 32 vCPUs (Intel Xeon).", "r²SCAN+U single point with band energies, 2 runs (spin-polarised, cell with vacuum): 2.0 min (69 atoms, 12 k-points, bands at 29 k-points) and 36 min (115 atoms, 42 k-points, bands at 17 k-points) on 16 vCPUs.", "r²SCAN+U single point with band energies (23 atoms, 36 k-points, bands at 1 k-point, spin-polarised): 25 s on 4 vCPUs (AMD EPYC).", "r²SCAN+U single point with band energies (138 atoms, 36 k-points, bands at 14 k-points, spin-polarised, cell with vacuum): 25 min on 32 vCPUs (Intel Xeon).", "HSE06 single point with band energies (23 atoms, 36 k-points, bands at 4 k-points, spin-polarised): 2.0 min on 16 vCPUs (AMD EPYC).", "HSE06 single point (46 atoms, 6 k-points, spin-polarised, cell with vacuum): 3.2 min on 16 vCPUs (Intel Xeon).", "Together these used 167 vCPU-hours and 9 s of an H100.", "These runs were for 6 cuts of its faces together."]}}